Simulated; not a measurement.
{"formula": "AgMoTeO6", "space_group": "P-31c", "property": "effective masses", "method": {"name": "r²SCAN without spin–orbit coupling or phonons, as the bare bands' conductivity masses, averaged over each edge's carriers at 300 K", "program": "The DFT code and BoltzTraP2 26.3.1", "known_error": "We have no test on magnets, whose masses depend strongly on the functional."}, "notes": ["A carrier's mass is the harmonic mean over directions.", "The distance to the next band is the least at one k-point, among the states within 0.1 eV of the edge.", "The masses are averaged over magnetic domains.", "Spin–orbit coupling on its heavy atoms can change the masses markedly.", "The moments are held in their order, which a real crystal may have lost at 300 K. Another order, even of nearly the same energy, can halve or double a heavy mass.", "Values are capped at 50 mₑ. A heavier mass is only rough, and the interpolation's noise can make it far too light.", "The remaining notes are on the crystal's structure and ground state.", "r²SCAN can choose the wrong magnetic order, or give one to a crystal that really has none."], "caution": "Some of these results are doubtful; see the notes after them.", "values": {"electron_mass_mₑ": 2.9, "electron_masses_by_direction_mₑ": {"in the ab plane": 2.0, "along c": 24}, "electron_density_of_states_mass_mₑ": 6.8, "effective_density_of_conduction_states_at_300_K_per_cm3": 4.4e+20, "distance_to_the_next_conduction_band_of_its_spin_eV": 0.0, "hole_mass_mₑ": 2.3, "hole_masses_by_direction_mₑ": {"in the ab plane": 1.5, "along c": "over 50"}, "hole_density_of_states_mass_mₑ": 4.6, "effective_density_of_valence_states_at_300_K_per_cm3": 2.5e+20, "distance_to_the_next_valence_band_of_its_spin_eV": 0.0}, "structure": {"cell": {"a": 5.282, "c": 10.011}, "sites": [["Ag", "2b", 0, 0, 0], ["Mo", "2c", "1/3", "2/3", 0.25], ["Te", "2d", "2/3", "1/3", 0.25], ["O", "12i", 0.0016, 0.391, 0.6415]], "relaxed_in": "r²SCAN", "starting_structure": "a calculated one from the Alexandria database"}, "ground_state": {"method": "r²SCAN", "program": "dft", "energy_above_hull_meV_per_atom": 118, "magnetic_order": "antiferromagnetic", "kind_of_order_is_decided_in_this_method": false}, "notes_on_the_results": {"notes": ["Holes: 1.52 mₑ in the ab plane and 110 along c, with a harmonic mean of 2.27. Their density-of-states mass, with all bands and valleys, is 4.60 mₑ. At the edge's own wavevector, the next band of its spin lies 0.02 eV lower. Among the states within 0.1 eV of the edge, that vertical distance falls to zero.", "The gap of these bands, 0.46 eV, is well under HSE06's, 1.67, but HSE06 can overstate the gaps of such compounds, so either may be the nearer.", "The real crystal may be a metal, without these band edges.", "The magnetic cell is twice as large as the crystal's primitive cell. That folds the bands, so the next band can be the same one, brought from another wavevector.", "The remaining notes are on the crystal's structure and ground state.", "The magnetic order is undecided, since the states that were compared may fill their orbitals differently.", "In its magnetic order, a distortion shifts atoms by up to 0.02 Å, which is averaged out in the structure that is given.", "Without a U, the gap in r²SCAN of a compound with moments on an open d shell can be several times too narrow."]}, "run_times": {"this_property": ["r²SCAN single point with band energies, 6 runs (36 atoms, 90 k-points, spin-polarised): from 23 s (bands at 2 k-points) to 2.4 min (bands at 320 k-points) on 16 vCPUs (AMD EPYC), summing to 9.6 min.", "BoltzTraP2, band interpolation and Boltzmann transport (36 atoms, 12 bands, 493 irreducible k-points): 10 s on 4 vCPUs (AMD EPYC).", "Together these used 2.6 vCPU-hours."]}}